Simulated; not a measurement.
{"what": "Modifying a surface, as before an etch: added HF, on α-quartz SiO₂(0001) with 9.7 geminal silanols per nm²", "coverage": "4 HF molecules in the cell, which is 2.8 per nm², or 4/7 for each (1×1) cell of the unreconstructed face", "series": "The coverage changes, through 1, 2, 4, 6 and 8 in the cell.", "method": "Plane-wave PAW DFT in our DFT code, with a smooth cutoff centred on 570 eV, a Γ-centred 2×2 mesh, a dipole correction, and Gaussian smearing of 0.02 eV, extrapolated to zero. Slabs and gases were relaxed in r²SCAN+rVV10. RPBE, rev-vdW-DF2 and HSE06 are single points on the r²SCAN+rVV10 structures and lattice, and of those only rev-vdW-DF2 has dispersion. The cell keeps the untreated lattice, so a modified layer can be strained. Energies have no zero-point, thermal or spin–orbit terms, and none is a barrier. Each slab's energy had a search for lower electronic states, spin-polarised ones included (a lighter one in HSE06). Each gas is the lowest of a few shapes, in each functional's own lowest spin, which needn't be the measured ground state.", "starting_surface": "H₂₈O₈₄Si₃₅, over 143.6 Å². The slab was cut from the bulk crystal, with five planes of Si. Its lowest layers are held at the bulk's places, and their cut bonds are capped with OH. Its top was annealed with the learned potential PET-MAD-S 1.6, and r²SCAN+rVV10 then chose among several forms.", "search": "Basin hopping with short anneals, on the learned potentials PET-MAD-XS and PET-MAD-S (1.6), which have no spin, tried 6,396 structures, with the added atoms on the surface, in its bonds and beneath it. The lowest structures with other added elements were also tried here, first on a learned potential. The surface's own atoms could move, but none was added or lost. A structure didn't count if a molecule had come off (but for a hydride that hydrogen bonds hold), if two like added atoms had bonded, if one lay among the held atoms, or if it stood over 6 Å above the starting top. DFT calculated 16 of them and relaxed 14, with PET-MAD-S choosing the optimiser's steps. The lowest in this cell needn't be the real surface's form, nor one that it can reach.", "known_errors": "This surface's values haven't been checked against measurements. On elemental metals, r²SCAN+rVV10 overbound 14 measured adatoms by a mean 12% of their bonds (0.41 eV), and RPBE erred by 5%. Against nine measured enthalpies of reactions among main-group gases, the bare electronic energies were off by a mean 2% (0.16 eV) in r²SCAN+rVV10, 8% in RPBE, 5% in rev-vdW-DF2 and 2% in HSE06. Against four of tungsten's fluorides, which also lack spin–orbit coupling, r²SCAN+rVV10 overbound by a mean 7% (0.9 eV). Removal energies haven't been checked against measurements, and aren't etch rates. They can jump by several eV between coverages, with how well the hole heals. Of about 1,600 whose remaining atoms another calculation also reached, a fifth were over 10% lower with the rest in its lowest known form. RPBE's removal energies can be far below the others'. In one test each on Si, TiN and HfO₂, relaxing the slabs in RPBE at its own volume raised them by 1, 5 and 19% (up to 0.65 eV), which closed under a fifth of that difference. A second search, twice as hard and from another seed, ended over 0.05 eV a cell above or below the first in 3 of 78 plain overlayers, and in 33 of 76 rebuilt layers. Those 33 differed by a median 3% of the mean reaction energy (0.04 eV), and four by over 10%. On the same structures and one k-point, VASP differed from our DFT code by a mean 0.7% in both 173 reaction energies (0.01 eV) and 100 removal energies (0.03 eV).", "lowest_structure_in_r²SCAN+rVV10": "The added atoms lie on the surface, and break none of its back bonds. Still whole: 0 of the 4 HF. Formed, and still on the surface: 4 H₂O.", "reaction_energies_eV (negative is downhill)": [{"reaction": "HF(g) → HF(surface, split or whole)", "mean_from_the_starting_surface": {"r²SCAN+rVV10": -0.78, "RPBE": -0.55, "rev-vdW-DF2": -0.69, "HSE06": -0.66}, "methods_on_its_sign": "they agree", "mean_from_2_to_4_in_the_cell": {"r²SCAN+rVV10": -0.82, "RPBE": -0.58, "rev-vdW-DF2": -0.74, "HSE06": -0.71}}], "taking_off_an_atom": {"about": "The energy to take one atom of the surface into the gas, alone or with ligands from within 5 Å. PET-MAD-S ranked up to 12 unlike atoms that have enough within that reach, mostly with only their own and the nearest others, and DFT relaxed what the easiest of those left behind. That had no further search, so each value is an upper bound on its reaction's energy in this cell. A lone atom was taken from a modified site. Bonds and moves are net changes, since a like atom can drop into the hole. Only these products were tried.", "from_this_surface": [{"leaves_as": "SiF₄(g)", "its_unpaired_electrons_in_r²SCAN+rVV10": 0, "energy_eV": {"r²SCAN+rVV10": 13.64, "RPBE": 11.67, "rev-vdW-DF2": 12.46, "HSE06": 13.19}, "methods_on_the_sign": "they agree", "bonds_cut": {"Si–O": 3, "Si–F": 3}, "net_bonds_gained_by_the_rest": {"Si–O": 1, "O–O": 1}, "its_ligands": "It had 1 of its 4 ligands, and took 3 from other atoms.", "atoms_tried": 1, "largest_move_of_the_rest_Å": 5.01}, {"leaves_as": "H₂O(g)", "its_unpaired_electrons_in_r²SCAN+rVV10": 0, "energy_eV": {"r²SCAN+rVV10": 0.66, "RPBE": 0.28, "rev-vdW-DF2": 0.59, "HSE06": 0.47}, "methods_on_the_sign": "they agree", "its_ligands": "It had 2 of its 2 ligands already.", "atoms_tried": 12, "largest_move_of_the_rest_Å": 0.63}]}, "the_modified_layer": {"about": "All in r²SCAN+rVV10, as means over each group. For the surface's own atoms, two numbers are the values before and after the modification. Bonds are judged by distance. A back bond joins two of the starting surface's atoms, other than H and terminal groups, and counts as broken once it's 25% longer or another atom has gone into it. ICOHP (more negative for a stronger covalent bond, and not a bond energy) and the bond order ICOBI come from our DFT code's own, still provisional projection, and compare only between bonds of the same elements. Bader's charges are left out where their basins are in doubt. Löwdin's depend on the projection, and show only trends.", "added_atoms": [{"atoms": "4 F, bonded to 1 Si", "height_over_those_Å": 0.9, "Bader_charge_e": -0.87, "Löwdin_charge_e": -0.48, "F–Si": {"length_Å": 1.58, "ICOHP_eV": -8.97, "ICOBI": 0.66}}, {"atoms": "4 H, bonded to 1 O", "height_over_those_Å": 0.13, "Bader_charge_e": 0.62, "Löwdin_charge_e": 0.42, "H–O": {"length_Å": 0.973, "ICOHP_eV": -9.23, "ICOBI": 0.77}}], "lowest_and_highest_added_atom_over_the_starting_top_Å": [-0.45, 2.54], "mean_distance_to_the_nearest_like_added_atom_Å": {"H": 2.45, "F": 3.52}, "the_surface's_atoms": [{"atoms": "4 lifted O, bonded to 1 H of the added atoms", "rise_Å": 1.89, "Bader_charge_e": [-1.48, -1.21], "change_of_Löwdin_charge_e": 0.07}, {"atoms": "4 Si, bonded to 1 F of the added atoms", "rise_Å": -0.03, "Bader_charge_e": [3.35, 3.36], "change_of_Löwdin_charge_e": 0.07, "back_bonds_an_atom": {"before": 2.0, "kept": 2.0}, "kept_back_bonds": {"to": "O", "length_Å": [1.62, 1.61], "ICOHP_eV": [-8.92, -9.12], "ICOBI": [0.742, 0.764]}}], "broken_back_bonds_in_the_cell": 0, "held_by_hydrogen_bonds_alone": {"H₂O": 4}}, "levels_eV": {"about": "The edges are the highest filled and lowest empty levels on the mesh, from the vacuum over the top face. The whole slab's are often states of its untreated back. They are a thin slab's, which may be surface states, and aren't the bulk's ionisation energy or electron affinity.", "edges": {"r²SCAN+rVV10": {"before": {"whole_slab": [-8.36, -1.91]}, "after": {"whole_slab": [-7.64, -1.83]}}, "HSE06": {"before": {"whole_slab": [-9.29, -1.64]}, "after": {"whole_slab": [-8.63, -1.58]}}}, "rise_of_the_vacuum_level_over_the_held_atoms'_potential": {"r²SCAN+rVV10": -0.05, "RPBE": -0.04, "rev-vdW-DF2": -0.05, "HSE06": -0.03}}, "other_structures": {"others_that_r²SCAN+rVV10_relaxed_to_within_0.01_to_0.2_eV_a_cell": 5, "some_with_other_sites_or_bonds (which needn't be the next lowest)": [{"r²SCAN+rVV10_energy_above_this_one_eV_a_cell": 0.4, "added_atoms": "2 F bonded to 1 H; 2 F bonded to 1 Si; 2 H bonded to 1 F; 2 H bonded to 1 O. Broken bonds of the surface's own: 0."}, {"r²SCAN+rVV10_energy_above_this_one_eV_a_cell": 0.45, "added_atoms": "4 F bonded to 1 Si; 4 H bonded to 1 O. Broken bonds of the surface's own: 1."}]}, "structure": {"about": "Relaxed in r²SCAN+rVV10, in Cartesian Å, and without its 78 deepest atoms.", "cell": [[12.878, 0.0, 0.0], [-6.439, 11.153, 0.0], [0.0, 0.0, 29.0]], "added": ["H 6.27 11.07 13.84", "H 3.10 4.49 13.18", "H 7.23 8.85 13.07", "H 3.19 6.76 12.55", "F 5.47 3.07 11.43", "F 9.11 6.25 11.42", "F 1.04 7.55 10.93", "F 5.73 5.80 10.84"], "others": ["O 3.28 3.52 13.17", "O 6.35 10.56 13.03", "O 2.63 6.12 13.01", "H 4.22 3.44 12.98", "O 7.98 8.25 12.92", "H 7.61 7.39 12.68", "H -5.76 10.94 12.51", "H 1.81 6.06 12.49", "H 2.61 2.96 11.91", "H 5.23 10.66 11.83", "H -3.78 8.71 11.76", "O 4.47 7.91 11.50", "O 1.78 0.18 11.39", "O 0.62 4.87 11.38", "H 4.29 8.86 11.37", "H 8.89 1.60 11.34", "H -0.34 4.73 11.33", "H -1.29 9.55 11.32", "O 9.84 1.82 11.28", "O -0.33 9.75 11.28", "H 1.82 1.17 11.23", "H 6.57 0.25 11.13", "H 10.26 3.43 11.09", "O -3.23 9.12 11.05", "O 2.13 2.70 11.04", "O 4.64 10.60 11.03", "O 7.03 1.08 10.87", "O -2.18 4.28 10.84", "Si 1.51 4.01 10.32", "Si -3.90 10.40 10.31", "Si 10.68 0.82 10.28", "Si 5.21 7.18 10.27", "Si 6.26 2.36 10.26", "Si -2.95 5.56 10.25", "Si 0.53 8.87 10.22", "O 2.75 4.91 9.78", "O -0.89 1.62 9.78", "O 1.85 9.66 9.76", "O 7.43 3.33 9.75", "O -1.78 6.53 9.74", "O 6.49 7.99 9.73", "O 3.80 0.03 9.67", "O -4.93 10.04 9.10", "O 5.21 2.11 9.06", "O 0.59 3.63 9.04", "O 8.89 5.32 9.03", "O 4.21 6.93 9.02", "O 9.76 0.51 9.00", "O -0.36 8.53 8.93", "Si -0.45 2.53 8.51", "Si 6.92 8.96 8.51", "Si 3.20 5.78 8.50", "Si 7.85 4.22 8.48", "Si 2.29 10.54 8.47", "Si 4.17 1.02 8.46", "Si -1.39 7.39 8.44", "O 5.60 9.66 7.88", "O 2.85 1.71 7.86", "O -1.75 3.24 7.86", "O 6.54 4.91 7.84", "O 1.90 6.47 7.84", "O 7.43 0.09 7.83", "O -2.70 8.08 7.82", "O 3.95 4.89 7.38", "O 0.26 1.65 7.36", "O 3.02 9.64 7.35", "O 8.56 3.32 7.34", "O 7.61 8.10 7.32", "O -0.68 6.48 7.31"]}, "beyond_DFT": {"method": "The RPA is exact exchange and the random-phase approximation's correlation on PBEsol's orbitals, in our DFT code, as single points without spin on the r²SCAN+rVV10 structures, and rSE adds renormalised single excitations. The slabs have one shifted k-point, or 2×2 where that needed a large correction, and 10 Å or more of vacuum, and the response a cutoff of 200 eV, with our DFT code's own corrections for the mesh and that cutoff. A 2×2 mesh moved three such energies by at most 2%, and six with large corrections by 1 to 22% (about 0.02 eV at most). 400 eV moved three on Si(100) by about 1%. These values haven't been checked against measurements.", "k_mesh": "1×1", "reaction": "HF(g) → HF(surface, split or whole)", "mean_from_the_starting_surface_eV": {"RPA": -0.65, "RPA+rSE": -0.74}}, "run_times": ["r²SCAN+rVV10 relaxation of the starting surface in our DFT code, with other functionals' single points (147 atoms): 411 s on 16 vCPUs (AMD EPYC).", "r²SCAN+rVV10 relaxations of a gas in our DFT code, with other functionals' single points, 3 runs (2 to 5 atoms): 69 to 1,851 s each on 8 vCPUs (AMD EPYC).", "relaxations with the treatment undone, on the learned potential PET-MAD-S (1.6): 53 s on 16 vCPUs (Intel Xeon).", "HSE06 single points in our DFT code, from r²SCAN+rVV10's states, 2 runs (147 to 155 atoms): 38 to 90 s each on one H200.", "basin hopping on the learned potentials PET-MAD-XS and PET-MAD-S (1.6), 2 runs (155 atoms): 2,838 to 3,883 s each on 16 vCPUs (AMD EPYC, Intel Xeon).", "r²SCAN+rVV10 relaxations of a coverage's candidates in our DFT code, with other functionals' single points (155 atoms): 2,489 s on 16 vCPUs (AMD EPYC).", "relaxations with a learned potential, and not DFT (155 atoms): 1 s on one shared H100.", "r²SCAN+rVV10 relaxations of the surfaces that products leave behind, in our DFT code, with other functionals' single points (150 atoms): 1,838 s on 16 vCPUs (AMD EPYC).", "the RPA on PBEsol's orbitals, in our DFT code, 3 runs (2 to 155 atoms): 10 to 74 s each on one H200."]}